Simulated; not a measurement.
{"formula": "PdF3", "space_group": "R-3c", "property": "electric field gradients and quadrupole couplings", "method": {"name": "r²SCAN", "program": "dft", "known_error": "In our tests on 74 crystals, none a known magnet or with a U, 83 quadrupole couplings lay typically 10% from the measured ones, but small ones can be far off, and in four salts with nearly degenerate d orbitals Fe's Mössbauer splittings were mostly 1.6 to 3 times too large."}, "notes": ["The gradients are for atoms at rest. Vzz is the tensor's principal value of largest size.", "The gradients are those of the magnetic state, whose order, uneven filling of the orbitals or slight distortion can give a site a gradient or an asymmetry that the structure's symmetry forbids. Where it makes a site's atoms differ, the largest is given.", "The remaining notes are on the crystal's structure and ground state.", "A real form can lie above another if it is made at high pressure or temperature. DFT can also misrank two forms, as r²SCAN puts rutile above anatase, and hcp Co above bcc.", "Without a U, r²SCAN can turn an insulating oxide or halide with moments into a metal.", "r²SCAN can give a metal moments that are too large, or that the real one lacks, and can choose the wrong order."], "caution": "The crystal's structure or ground state is in some doubt; see the notes after the results.", "values": {"sites": {"Pd": {"Vzz_1e21_V_per_m2": null}, "F": {"Vzz_1e21_V_per_m2": 21.3, "asymmetry": 0.42, "Vzz_axis": "at 22° to its shortest bond (to Pd)"}}}, "structure": {"cell": {"a": 5.032, "c": 14.111}, "sites": [["Pd", "6b", 0, 0, 0], ["F", "18e", 0.3508, 0, 0.25]], "relaxed_in": "r²SCAN", "starting_structure": "a calculated one from the Materials Project"}, "ground_state": {"method": "r²SCAN", "program": "dft", "energy_above_hull_meV_per_atom": 20, "magnetic_order": "ferromagnetic"}, "notes_on_the_results": {"notes": ["In 10²¹ V/m², Vzz comes out as −1.44 (asymmetry 0.00) at Pd. That isn't given as a value, since it's what is left of large parts that cancel, on which our codes have disagreed.", "By Löwdin's projections, F's p orbital along the axis of Vzz holds 1.66 electrons, and the two across it 1.95 each on average. These counts move charge from anions to cations, so they compare only between sites with like neighbours, and to about 0.03 electron. They can explain a change of tens of percent in a gradient, but no smaller one.", "The remaining notes are on the crystal's structure and ground state.", "The crystal lies 20 meV per atom above another structure of this formula, one from our own calculations in space group R-3.", "The Pd ions lie on a symmetry axis and, by a rough count from the net moment, may have their d level partly filled, and no run started from a Jahn–Teller distortion that alternates from ion to ion. So r²SCAN could have missed a gap that needs such a distortion, or an order of the orbitals or charges."]}, "run_times": {"this_property": ["r²SCAN single point with electric field gradients, 2 runs (8 atoms, spin-polarised): 8 s (2,000 k-points) and 13 s (3,584 k-points) on 16 vCPUs (AMD EPYC).", "r²SCAN single point (8 atoms, 1,024 k-points, spin-polarised): 10 s on 16 vCPUs (AMD EPYC).", "Together these used 8.3 vCPU-minutes."]}}